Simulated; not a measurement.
{"material": "amorphous Ba₀.₅Si₀.₅O₁.₂₉N₀.₁₄ on GaN", "family": "amorphous insulators on GaN and silicon carbide", "design": {"channel": "GaN", "host": "Ba", "guest": "Si", "share": 0.5, "nitrogen": 0.1}, "what": "one periodic stack of amorphous Ba₀.₅Si₀.₅O₁.₂₉N₀.₁₄ and GaN(0001), with two interfaces", "formula": "Ba23Ga120H18N128O66Si23", "method": "Quenched from the melt with the learned potential PET-MAD, and partly relaxed in r²SCAN with the channel's inner planes held. The barriers use this stack's line-up, HSE06 edges for the channel, and dielectric-dependent PBE0 edges for the vibrating glass. The channel is two mirrored halves, whose backs are capped with hydrogen and face each other across a gap.", "check_against_measurements": {"summary": "Barriers for holes were compared with 18 photoemission values from three groups, mostly of simple oxides on GaN. A change of insulator within one group's values was 0.63 eV off, against 1.03 eV for predicting no change, but among the metal oxides alone it was hardly better than predicting no change. Barriers for electrons failed the same check (1.6 eV off, no better than no change), and oxynitrides, the interface's own dipole and the other properties are unchecked.", "properties": {"barrier for holes": {"bar": "missed, with an error in a change of 0.63 eV, where 0.5 was allowed and predicting no change gives 1.03", "least_change_taken_as_resolved": "0.65 eV"}}, "failed": {"barrier for electrons": "an error in a change of 1.63 eV, against a bar of 0.50 and 1.60 for predicting no change"}}, "known_limit": "Against 12 measured cases on GaN and SiC, ten of this method's conduction edges were within about 0.8 eV, as often high as low. MgO's was about 3 eV too low, and that of an oxide of Al and Ti 1.5 eV too high. So a change in the barrier for electrons between insulators was no better than predicting none.", "caveats": ["By our own rule, a cell is partly crystallised if its cations' strongest Bragg peak is over half a perfect crystal's. Glassy ones have 0.15 to 0.4 of it, and some lie between.", "The hybrid's gaps of these glasses can miss those of real films by about 2 eV either way. Silica's is 9.9 eV against a measured 8.9 (Afanas'ev and Stesmans, 2000), and MgO's barriers on GaN are 2.3 eV for holes and 0.1 for electrons, against a measured 1.2 and 2.8 (Supardan and colleagues, 2019)."], "against_photoemission": "This very pair wasn't compared. In the check's SiO₂ on GaN, the barrier for holes is within 0.1 eV of the median of 2 series of measurements (whose values span 1.2 eV). Nitrogen moves the valence edge, and this design may miss by another amount.", "quench_ps": 13.8, "partly_crystallised": false, "strongest_bragg_peak_of_the_cations": 0.155, "barriers_ev": {"electrons": 1.64, "holes": 1.158}, "r2scan_gap_at_one_k_point_ev": 1.554, "largest_force_left_ev_angstrom": 0.075, "structure_from_learned_potential": {"lattice_angstrom": [[9.567, 5.524, 0.0], [-9.567, 5.524, 0.0], [0.0, 0.0, 49.853]], "sites_fractional": [["Ga", 0.9988, 0.5033, 0.5635], ["Ga", 0.1602, 0.8332, 0.5626], ["Ga", 0.9697, 0.9729, 0.5643], ["Ga", 0.1609, 0.3288, 0.5558], ["Ga", 0.3232, 0.6586, 0.5658], ["Ga", 0.3354, 0.1672, 0.5645], ["Ga", 0.5005, 0.4989, 0.5666], ["Ga", 0.6812, 0.8297, 0.5605], ["Ga", 0.505, 0.9984, 0.5671], ["Ga", 0.6631, 0.3363, 0.5625], ["Ga", 0.8265, 0.6866, 0.5588], ["Ga", 0.8399, 0.165, 0.5636], ["N", 0.1664, 0.6662, 0.5505], ["N", 0.3374, 0.0006, 0.552], ["N", 0.1559, 0.1553, 0.554], ["N", 0.3305, 0.497, 0.5514], ["N", 0.4995, 0.8252, 0.5536], ["N", 0.4948, 0.3317, 0.5497], ["N", 0.6485, 0.6526, 0.5464], ["N", 0.8301, 0.005, 0.5468], ["N", 0.6704, 0.1693, 0.5519], ["N", 0.8328, 0.5085, 0.5519], ["N", 0.0031, 0.8359, 0.5463], ["N", 0.9985, 0.3381, 0.5492], ["Ga", 0.167, 0.6668, 0.5112], ["Ga", 0.3347, 0.0001, 0.5121], ["Ga", 0.1651, 0.1619, 0.5111], ["Ga", 0.3368, 0.5028, 0.511], ["Ga", 0.5, 0.8325, 0.5124], ["Ga", 0.4996, 0.3342, 0.5111], ["Ga", 0.6639, 0.6646, 0.5091], ["Ga", 0.8334, 0.0009, 0.5094], ["Ga", 0.6668, 0.166, 0.512], ["Ga", 0.8333, 0.5013, 0.5114], ["Ga", 0.001, 0.834, 0.509], ["Ga", 0.9974, 0.3336, 0.5099], ["N", 0.0, 0.5, 0.4979], ["N", 0.1667, 0.8333, 0.4979], ["N", 0.0, 0.0, 0.4979], ["N", 0.1667, 0.3333, 0.4979], ["N", 0.3333, 0.6667, 0.4979], ["N", 0.3333, 0.1667, 0.4979], ["N", 0.5, 0.5, 0.4979], ["N", 0.6667, 0.8333, 0.4979], ["N", 0.5, 0.0, 0.4979], ["N", 0.6667, 0.3333, 0.4979], ["N", 0.8333, 0.6667, 0.4979], ["N", 0.8333, 0.1667, 0.4979], ["Ga", 0.0, 0.5, 0.4586], ["Ga", 0.1667, 0.8333, 0.4586], ["Ga", 0.0, 0.0, 0.4586], ["Ga", 0.1667, 0.3333, 0.4586], ["Ga", 0.3333, 0.6667, 0.4586], ["Ga", 0.3333, 0.1667, 0.4586], ["Ga", 0.5, 0.5, 0.4586], ["Ga", 0.6667, 0.8333, 0.4586], ["Ga", 0.5, 0.0, 0.4586], ["Ga", 0.6667, 0.3333, 0.4586], ["Ga", 0.8333, 0.6667, 0.4586], ["Ga", 0.8333, 0.1667, 0.4586], ["N", 0.1667, 0.6667, 0.4458], ["N", 0.3333, 1.0, 0.4458], ["N", 0.1667, 0.1667, 0.4458], ["N", 0.3333, 0.5, 0.4458], ["N", 0.5, 0.8333, 0.4458], ["N", 0.5, 0.3333, 0.4458], ["N", 0.6667, 0.6667, 0.4458], ["N", 0.8333, 1.0, 0.4458], ["N", 0.6667, 0.1667, 0.4458], ["N", 0.8333, 0.5, 0.4458], ["N", 0.0, 0.8333, 0.4458], ["N", 1.0, 0.3333, 0.4458], ["Ga", 0.1667, 0.6667, 0.4065], ["Ga", 0.3333, 1.0, 0.4065], ["Ga", 0.1667, 0.1667, 0.4065], ["Ga", 0.3333, 0.5, 0.4065], ["Ga", 0.5, 0.8333, 0.4065], ["Ga", 0.5, 0.3333, 0.4065], ["Ga", 0.6667, 0.6667, 0.4065], ["Ga", 0.8333, 1.0, 0.4065], ["Ga", 0.6667, 0.1667, 0.4065], ["Ga", 0.8333, 0.5, 0.4065], ["Ga", 0.0, 0.8333, 0.4065], ["Ga", 1.0, 0.3333, 0.4065], ["N", 0.0, 0.5, 0.3937], ["N", 0.1667, 0.8333, 0.3937], ["N", 0.0, 0.0, 0.3937], ["N", 0.1667, 0.3333, 0.3937], ["N", 0.3333, 0.6667, 0.3937], ["N", 0.3333, 0.1667, 0.3937], ["N", 0.5, 0.5, 0.3937], ["N", 0.6667, 0.8333, 0.3937], ["N", 0.5, 0.0, 0.3937], ["N", 0.6667, 0.3333, 0.3937], ["N", 0.8333, 0.6667, 0.3937], ["N", 0.8333, 0.1667, 0.3937], ["Ga", 0.0, 0.5, 0.3544], ["Ga", 0.1667, 0.8333, 0.3544], ["Ga", 0.0, 0.0, 0.3544], ["Ga", 0.1667, 0.3333, 0.3544], ["Ga", 0.3333, 0.6667, 0.3544], ["Ga", 0.3333, 0.1667, 0.3544], ["Ga", 0.5, 0.5, 0.3544], ["Ga", 0.6667, 0.8333, 0.3544], ["Ga", 0.5, 0.0, 0.3544], ["Ga", 0.6667, 0.3333, 0.3544], ["Ga", 0.8333, 0.6667, 0.3544], ["Ga", 0.8333, 0.1667, 0.3544], ["N", 0.1667, 0.6667, 0.3416], ["N", 0.3333, 1.0, 0.3416], ["N", 0.1667, 0.1667, 0.3416], ["N", 0.3333, 0.5, 0.3416], ["N", 0.5, 0.8333, 0.3416], ["N", 0.5, 0.3333, 0.3416], ["N", 0.6667, 0.6667, 0.3416], ["N", 0.8333, 1.0, 0.3416], ["N", 0.6667, 0.1667, 0.3416], ["N", 0.8333, 0.5, 0.3416], ["N", 0.0, 0.8333, 0.3416], ["N", 1.0, 0.3333, 0.3416], ["H", 0.3333, 1.0, 0.3211], ["H", 0.1667, 0.1667, 0.3211], ["H", 0.3333, 0.5, 0.3211], ["H", 0.5, 0.8333, 0.3211], ["H", 0.6667, 0.6667, 0.3211], ["H", 0.6667, 0.1667, 0.3211], ["H", 0.8333, 0.5, 0.3211], ["H", 0.0, 0.8333, 0.3211], ["H", 1.0, 0.3333, 0.3211], ["Ga", 0.0027, 0.5008, 0.0014], ["Ga", 0.1686, 0.8334, 0.0089], ["Ga", 0.0037, 0.998, 0.9985], ["Ga", 0.177, 0.3354, 0.9989], ["Ga", 0.3389, 0.6693, 0.0031], ["Ga", 0.3386, 0.1718, 0.0014], ["Ga", 0.5074, 0.5045, 0.0004], ["Ga", 0.6654, 0.8366, 0.9983], ["Ga", 0.5009, 0.9988, 0.9968], ["Ga", 0.6739, 0.3378, 0.0], ["Ga", 0.8377, 0.6668, 0.9996], ["Ga", 0.8347, 0.1679, 0.9973], ["N", 0.1693, 0.6664, 0.0145], ["N", 0.336, 0.0031, 0.0129], ["N", 0.1688, 0.1675, 0.0127], ["N", 0.338, 0.5004, 0.0134], ["N", 0.5039, 0.8376, 0.0141], ["N", 0.5069, 0.3369, 0.0134], ["N", 0.6729, 0.6722, 0.0117], ["N", 0.836, 0.0001, 0.0113], ["N", 0.6663, 0.1665, 0.0118], ["N", 0.8378, 0.5026, 0.0142], ["N", 0.0002, 0.8314, 0.014], ["N", 0.008, 0.3347, 0.0115], ["Ga", 0.1666, 0.6644, 0.0537], ["Ga", 0.3371, 0.003, 0.0528], ["Ga", 0.1663, 0.1667, 0.0518], ["Ga", 0.3336, 0.4989, 0.0523], ["Ga", 0.5019, 0.8352, 0.0523], ["Ga", 0.5019, 0.3345, 0.0522], ["Ga", 0.6674, 0.6681, 0.0514], ["Ga", 0.8332, 0.0001, 0.0508], ["Ga", 0.6668, 0.1664, 0.051], ["Ga", 0.8333, 0.5002, 0.0525], ["Ga", 0.9974, 0.8332, 0.0531], ["Ga", 0.0008, 0.3322, 0.0513], ["N", 0.0, 0.5, 0.0649], ["N", 0.1667, 0.8333, 0.0649], ["N", 0.0, 0.0, 0.0649], ["N", 0.1667, 0.3333, 0.0649], ["N", 0.3333, 0.6667, 0.0649], ["N", 0.3333, 0.1667, 0.0649], ["N", 0.5, 0.5, 0.0649], ["N", 0.6667, 0.8333, 0.0649], ["N", 0.5, 0.0, 0.0649], ["N", 0.6667, 0.3333, 0.0649], ["N", 0.8333, 0.6667, 0.0649], ["N", 0.8333, 0.1667, 0.0649], ["Ga", 0.0, 0.5, 0.1042], ["Ga", 0.1667, 0.8333, 0.1042], ["Ga", 0.0, 0.0, 0.1042], ["Ga", 0.1667, 0.3333, 0.1042], ["Ga", 0.3333, 0.6667, 0.1042], ["Ga", 0.3333, 0.1667, 0.1042], ["Ga", 0.5, 0.5, 0.1042], ["Ga", 0.6667, 0.8333, 0.1042], ["Ga", 0.5, 0.0, 0.1042], ["Ga", 0.6667, 0.3333, 0.1042], ["Ga", 0.8333, 0.6667, 0.1042], ["Ga", 0.8333, 0.1667, 0.1042], ["N", 0.1667, 0.6667, 0.117], ["N", 0.3333, 1.0, 0.117], ["N", 0.1667, 0.1667, 0.117], ["N", 0.3333, 0.5, 0.117], ["N", 0.5, 0.8333, 0.117], ["N", 0.5, 0.3333, 0.117], ["N", 0.6667, 0.6667, 0.117], ["N", 0.8333, 1.0, 0.117], ["N", 0.6667, 0.1667, 0.117], ["N", 0.8333, 0.5, 0.117], ["N", 0.0, 0.8333, 0.117], ["N", 1.0, 0.3333, 0.117], ["Ga", 0.1667, 0.6667, 0.1563], ["Ga", 0.3333, 1.0, 0.1563], ["Ga", 0.1667, 0.1667, 0.1563], ["Ga", 0.3333, 0.5, 0.1563], ["Ga", 0.5, 0.8333, 0.1563], ["Ga", 0.5, 0.3333, 0.1563], ["Ga", 0.6667, 0.6667, 0.1563], ["Ga", 0.8333, 1.0, 0.1563], ["Ga", 0.6667, 0.1667, 0.1563], ["Ga", 0.8333, 0.5, 0.1563], ["Ga", 0.0, 0.8333, 0.1563], ["Ga", 1.0, 0.3333, 0.1563], ["N", 0.0, 0.5, 0.1691], ["N", 0.1667, 0.8333, 0.1691], ["N", 0.0, 0.0, 0.1691], ["N", 0.1667, 0.3333, 0.1691], ["N", 0.3333, 0.6667, 0.1691], ["N", 0.3333, 0.1667, 0.1691], ["N", 0.5, 0.5, 0.1691], ["N", 0.6667, 0.8333, 0.1691], ["N", 0.5, 0.0, 0.1691], ["N", 0.6667, 0.3333, 0.1691], ["N", 0.8333, 0.6667, 0.1691], ["N", 0.8333, 0.1667, 0.1691], ["Ga", 0.0, 0.5, 0.2084], ["Ga", 0.1667, 0.8333, 0.2084], ["Ga", 0.0, 0.0, 0.2084], ["Ga", 0.1667, 0.3333, 0.2084], ["Ga", 0.3333, 0.6667, 0.2084], ["Ga", 0.3333, 0.1667, 0.2084], ["Ga", 0.5, 0.5, 0.2084], ["Ga", 0.6667, 0.8333, 0.2084], ["Ga", 0.5, 0.0, 0.2084], ["Ga", 0.6667, 0.3333, 0.2084], ["Ga", 0.8333, 0.6667, 0.2084], ["Ga", 0.8333, 0.1667, 0.2084], ["N", 0.1667, 0.6667, 0.2212], ["N", 0.3333, 1.0, 0.2212], ["N", 0.1667, 0.1667, 0.2212], ["N", 0.3333, 0.5, 0.2212], ["N", 0.5, 0.8333, 0.2212], ["N", 0.5, 0.3333, 0.2212], ["N", 0.6667, 0.6667, 0.2212], ["N", 0.8333, 1.0, 0.2212], ["N", 0.6667, 0.1667, 0.2212], ["N", 0.8333, 0.5, 0.2212], ["N", 0.0, 0.8333, 0.2212], ["N", 1.0, 0.3333, 0.2212], ["H", 0.3333, 1.0, 0.2417], ["H", 0.1667, 0.1667, 0.2417], ["H", 0.3333, 0.5, 0.2417], ["H", 0.5, 0.8333, 0.2417], ["H", 0.6667, 0.6667, 0.2417], ["H", 0.6667, 0.1667, 0.2417], ["H", 0.8333, 0.5, 0.2417], ["H", 0.0, 0.8333, 0.2417], ["H", 1.0, 0.3333, 0.2417], ["Ba", 0.6914, 0.1533, 0.8198], ["Si", 0.8863, 0.6625, 0.7942], ["O", 0.2045, 0.6433, 0.847], ["N", 0.1243, 0.4057, 0.7031], ["O", 0.5236, 0.3231, 0.6455], ["O", 0.8382, 0.1779, 0.9616], ["O", 0.5021, 0.4852, 0.9635], ["O", 0.1909, 0.7202, 0.6892], ["O", 0.3588, 0.1974, 0.9644], ["O", 0.9116, 0.2159, 0.672], ["O", 0.0271, 0.9752, 0.9637], ["Ba", 0.9655, 0.5859, 0.8694], ["O", 0.0963, 0.4589, 0.7557], ["Si", 0.9312, 0.8702, 0.6626], ["O", 0.4481, 0.912, 0.706], ["O", 0.3387, 0.6768, 0.9668], ["Si", 0.0702, 0.9102, 0.8806], ["O", 0.0504, 0.9711, 0.6417], ["O", 0.7116, 0.6412, 0.7284], ["O", 0.5397, 0.5473, 0.8844], ["O", 0.7193, 0.9945, 0.7108], ["O", 0.9118, 0.7776, 0.8817], ["Ba", 0.9439, 0.6133, 0.7246], ["O", 0.5197, 0.7312, 0.6918], ["O", 0.3062, 0.6623, 0.7968], ["Si", 0.0826, 0.3337, 0.7328], ["O", 0.2814, 0.4597, 0.8303], ["Ba", 0.1848, 0.5306, 0.9293], ["Si", 0.6321, 0.5316, 0.7523], ["O", 0.4049, 0.3312, 0.9202], ["Si", 0.8121, 0.0514, 0.6815], ["Si", 0.1323, 0.5507, 0.6215], ["Si", 0.4013, 0.3967, 0.8899], ["O", 0.4563, 0.9263, 0.8089], ["O", 0.1244, 0.672, 0.6396], ["Si", 0.7568, 0.0554, 0.8761], ["O", 0.9718, 0.8267, 0.7876], ["O", 0.1014, 0.0334, 0.9016], ["Ba", 0.5066, 0.4689, 0.8182], ["Si", 0.8595, 0.5154, 0.9518], ["N", 0.6585, 0.9866, 0.6634], ["N", 0.4681, 0.9641, 0.9602], ["O", 0.1787, 0.8521, 0.8879], ["O", 0.3843, 0.2847, 0.8666], ["O", 0.2631, 0.4156, 0.8929], ["O", 0.0583, 0.4537, 0.81], ["Ba", 0.2502, 0.9323, 0.7799], ["O", 0.6623, 0.3997, 0.7462], ["O", 0.9152, 0.2149, 0.7379], ["O", 0.4127, 0.3565, 0.7083], ["O", 0.8708, 0.508, 0.9198], ["Si", 0.5728, 0.8947, 0.6916], ["O", 0.5574, 0.7511, 0.821], ["Ba", 0.2889, 0.9614, 0.6304], ["O", 0.9975, 0.4839, 0.6014], ["Si", 0.0484, 0.6553, 0.6695], ["Si", 0.4761, 0.7946, 0.799], ["O", 0.6462, 0.3431, 0.5996], ["O", 0.2913, 0.9988, 0.6862], ["Si", 0.2805, 0.874, 0.7038], ["Si", 0.3626, 0.3282, 0.739], ["O", 0.2192, 0.8413, 0.7341], ["O", 0.9828, 0.6008, 0.7788], ["O", 0.7183, 0.3779, 0.9638], ["Ba", 0.7157, 0.7096, 0.9216], ["O", 0.4339, 0.768, 0.9209], ["Si", 0.5102, 0.3495, 0.6135], ["O", 0.7299, 0.6033, 0.7796], ["O", 0.5405, 0.2475, 0.7935], ["N", 0.9639, 0.744, 0.675], ["N", 0.4624, 0.4669, 0.7594], ["O", 0.8525, 0.6533, 0.9625], ["O", 0.7223, 0.9003, 0.8856], ["O", 0.7778, 0.0709, 0.7799], ["O", 0.2768, 0.6159, 0.6042], ["O", 0.3611, 0.2057, 0.602], ["Ba", 0.1132, 0.2006, 0.6237], ["O", 0.1121, 0.4309, 0.6451], ["Ba", 0.2126, 0.9457, 0.9398], ["Si", 0.2198, 0.5588, 0.8224], ["O", 0.6084, 0.0561, 0.8709], ["Ba", 0.4515, 0.7264, 0.8718], ["Ba", 0.3689, 0.036, 0.8572], ["O", 0.2267, 0.3419, 0.9604], ["Ba", 0.9995, 0.1397, 0.9329], ["N", 0.8172, 0.8216, 0.5861], ["Ba", 0.1142, 0.2277, 0.8575], ["Ba", 0.5833, 0.7902, 0.6224], ["Ba", 0.6649, 0.1804, 0.9294], ["Ba", 0.6049, 0.5661, 0.6786], ["O", 0.0026, 0.5269, 0.9649], ["O", 0.1934, 0.2825, 0.7435], ["N", 0.9426, 0.4829, 0.6765], ["Si", 0.0031, 0.4634, 0.7809], ["O", 0.9099, 0.9785, 0.6837], ["Si", 0.7902, 0.1855, 0.7594], ["O", 0.8565, 0.1811, 0.8965], ["O", 0.8473, 0.3322, 0.7768], ["Si", 0.4717, 0.8165, 0.9519], ["Si", 0.0269, 0.3903, 0.6764], ["Ba", 0.7404, 0.2079, 0.627], ["Ba", 0.5199, 0.2081, 0.6928], ["O", 0.8981, 0.1615, 0.5978], ["O", 0.1137, 0.8209, 0.597], ["Ba", 0.8717, 0.653, 0.6176], ["O", 0.6342, 0.1614, 0.7501], ["N", 0.5181, 0.5008, 0.6043], ["Si", 0.3745, 0.3414, 0.9518], ["O", 0.6189, 0.8194, 0.9618], ["O", 0.3997, 0.1958, 0.7482], ["O", 0.7748, 0.7781, 0.6494], ["O", 0.5367, 0.8051, 0.7691], ["O", 0.8426, 0.0877, 0.8474], ["Ba", 0.3617, 0.6425, 0.7352], ["Si", 0.5589, 0.2506, 0.7618], ["Ba", 0.794, 0.8878, 0.7526], ["O", 0.1058, 0.9776, 0.8502], ["O", 0.5215, 0.9909, 0.6034], ["O", 0.8502, 0.612, 0.8246], ["Ba", 0.8222, 0.8461, 0.8386]]}, "structure_after_r2scan": {"lattice_angstrom": [[9.567, 5.524, 0.0], [-9.567, 5.524, 0.0], [0.0, 0.0, 49.853]], "sites_fractional": [["Ga", 0.9975, 0.5026, 0.5635], ["Ga", 0.1597, 0.833, 0.5626], ["Ga", 0.9686, 0.9714, 0.5641], ["Ga", 0.1602, 0.3287, 0.5561], ["Ga", 0.3218, 0.6581, 0.5657], ["Ga", 0.3336, 0.1665, 0.5642], ["Ga", 0.4988, 0.4979, 0.5666], ["Ga", 0.6806, 0.8291, 0.5606], ["Ga", 0.5034, 0.9981, 0.5671], ["Ga", 0.6612, 0.335, 0.5625], ["Ga", 0.8255, 0.6852, 0.559], ["Ga", 0.8384, 0.1643, 0.5637], ["N", 0.1651, 0.6656, 0.5505], ["N", 0.3364, 0.0002, 0.5518], ["N", 0.155, 0.1552, 0.5535], ["N", 0.3297, 0.4969, 0.5514], ["N", 0.4988, 0.8248, 0.5537], ["N", 0.4937, 0.3312, 0.5496], ["N", 0.648, 0.6523, 0.5464], ["N", 0.8295, 0.0045, 0.5468], ["N", 0.6692, 0.1687, 0.5519], ["N", 0.8312, 0.5074, 0.5519], ["N", 0.0018, 0.8344, 0.5462], ["N", 0.9974, 0.3373, 0.5493], ["Ga", 0.1668, 0.6669, 0.5113], ["Ga", 0.3346, 0.0002, 0.5121], ["Ga", 0.1648, 0.1619, 0.5113], ["Ga", 0.3365, 0.5027, 0.5112], ["Ga", 0.4999, 0.8324, 0.5125], ["Ga", 0.4994, 0.3342, 0.5111], ["Ga", 0.6639, 0.6646, 0.5091], ["Ga", 0.8334, 0.001, 0.5095], ["Ga", 0.6666, 0.166, 0.5121], ["Ga", 0.833, 0.5013, 0.5115], ["Ga", 0.001, 0.834, 0.5091], ["Ga", 0.9973, 0.3335, 0.5101], ["N", 0.0, 0.5, 0.4979], ["N", 0.1667, 0.8333, 0.4979], ["N", 0.0, 0.0, 0.4979], ["N", 0.1667, 0.3333, 0.4979], ["N", 0.3333, 0.6667, 0.4979], ["N", 0.3333, 0.1667, 0.4979], ["N", 0.5, 0.5, 0.4979], ["N", 0.6667, 0.8333, 0.4979], ["N", 0.5, 0.0, 0.4979], ["N", 0.6667, 0.3333, 0.4979], ["N", 0.8333, 0.6667, 0.4979], ["N", 0.8333, 0.1667, 0.4979], ["Ga", 0.0, 0.5, 0.4586], ["Ga", 0.1667, 0.8333, 0.4586], ["Ga", 0.0, 0.0, 0.4586], ["Ga", 0.1667, 0.3333, 0.4586], ["Ga", 0.3333, 0.6667, 0.4586], ["Ga", 0.3333, 0.1667, 0.4586], ["Ga", 0.5, 0.5, 0.4586], ["Ga", 0.6667, 0.8333, 0.4586], ["Ga", 0.5, 0.0, 0.4586], ["Ga", 0.6667, 0.3333, 0.4586], ["Ga", 0.8333, 0.6667, 0.4586], ["Ga", 0.8333, 0.1667, 0.4586], ["N", 0.1667, 0.6667, 0.4458], ["N", 0.3333, 1.0, 0.4458], ["N", 0.1667, 0.1667, 0.4458], ["N", 0.3333, 0.5, 0.4458], ["N", 0.5, 0.8333, 0.4458], ["N", 0.5, 0.3333, 0.4458], ["N", 0.6667, 0.6667, 0.4458], ["N", 0.8333, 1.0, 0.4458], ["N", 0.6667, 0.1667, 0.4458], ["N", 0.8333, 0.5, 0.4458], ["N", 0.0, 0.8333, 0.4458], ["N", 1.0, 0.3333, 0.4458], ["Ga", 0.1667, 0.6667, 0.4065], ["Ga", 0.3333, 1.0, 0.4065], ["Ga", 0.1667, 0.1667, 0.4065], ["Ga", 0.3333, 0.5, 0.4065], ["Ga", 0.5, 0.8333, 0.4065], ["Ga", 0.5, 0.3333, 0.4065], ["Ga", 0.6667, 0.6667, 0.4065], ["Ga", 0.8333, 1.0, 0.4065], ["Ga", 0.6667, 0.1667, 0.4065], ["Ga", 0.8333, 0.5, 0.4065], ["Ga", 0.0, 0.8333, 0.4065], ["Ga", 1.0, 0.3333, 0.4065], ["N", 0.0, 0.5, 0.3937], ["N", 0.1667, 0.8333, 0.3937], ["N", 0.0, 0.0, 0.3937], ["N", 0.1667, 0.3333, 0.3937], ["N", 0.3333, 0.6667, 0.3937], ["N", 0.3333, 0.1667, 0.3937], ["N", 0.5, 0.5, 0.3937], ["N", 0.6667, 0.8333, 0.3937], ["N", 0.5, 0.0, 0.3937], ["N", 0.6667, 0.3333, 0.3937], ["N", 0.8333, 0.6667, 0.3937], ["N", 0.8333, 0.1667, 0.3937], ["Ga", 0.0, 0.5, 0.3544], ["Ga", 0.1667, 0.8333, 0.3544], ["Ga", 0.0, 0.0, 0.3544], ["Ga", 0.1667, 0.3333, 0.3544], ["Ga", 0.3333, 0.6667, 0.3544], ["Ga", 0.3333, 0.1667, 0.3544], ["Ga", 0.5, 0.5, 0.3544], ["Ga", 0.6667, 0.8333, 0.3544], ["Ga", 0.5, 0.0, 0.3544], ["Ga", 0.6667, 0.3333, 0.3544], ["Ga", 0.8333, 0.6667, 0.3544], ["Ga", 0.8333, 0.1667, 0.3544], ["N", 0.1667, 0.6667, 0.3416], ["N", 0.3333, 1.0, 0.3416], ["N", 0.1667, 0.1667, 0.3416], ["N", 0.3333, 0.5, 0.3416], ["N", 0.5, 0.8333, 0.3416], ["N", 0.5, 0.3333, 0.3416], ["N", 0.6667, 0.6667, 0.3416], ["N", 0.8333, 1.0, 0.3416], ["N", 0.6667, 0.1667, 0.3416], ["N", 0.8333, 0.5, 0.3416], ["N", 0.0, 0.8333, 0.3416], ["N", 1.0, 0.3333, 0.3416], ["H", 0.3333, 1.0, 0.3211], ["H", 0.1667, 0.1667, 0.3211], ["H", 0.3333, 0.5, 0.3211], ["H", 0.5, 0.8333, 0.3211], ["H", 0.6667, 0.6667, 0.3211], ["H", 0.6667, 0.1667, 0.3211], ["H", 0.8333, 0.5, 0.3211], ["H", 0.0, 0.8333, 0.3211], ["H", 1.0, 0.3333, 0.3211], ["Ga", 0.0024, 0.5017, 0.0012], ["Ga", 0.1683, 0.8337, 0.0088], ["Ga", 0.0039, 0.9986, 0.998], ["Ga", 0.1763, 0.3361, 0.9986], ["Ga", 0.3386, 0.6694, 0.0028], ["Ga", 0.3382, 0.1726, 0.0007], ["Ga", 0.507, 0.5046, 0.0003], ["Ga", 0.6651, 0.8366, 0.9985], ["Ga", 0.5012, 0.9992, 0.9967], ["Ga", 0.6738, 0.3378, 0.0001], ["Ga", 0.8369, 0.6668, 0.9994], ["Ga", 0.8363, 0.1682, 0.9969], ["N", 0.1693, 0.6667, 0.0144], ["N", 0.3361, 0.0041, 0.0126], ["N", 0.1691, 0.1684, 0.0125], ["N", 0.3379, 0.5008, 0.0132], ["N", 0.5034, 0.8377, 0.0141], ["N", 0.5067, 0.3369, 0.0132], ["N", 0.6725, 0.6721, 0.0117], ["N", 0.8363, 0.0002, 0.0112], ["N", 0.668, 0.1671, 0.0115], ["N", 0.8376, 0.5031, 0.0141], ["N", 0.9997, 0.8315, 0.0137], ["N", 0.0079, 0.3358, 0.0114], ["Ga", 0.1666, 0.6644, 0.0536], ["Ga", 0.3372, 0.0034, 0.0526], ["Ga", 0.1663, 0.167, 0.0516], ["Ga", 0.3335, 0.4989, 0.0522], ["Ga", 0.5017, 0.8352, 0.0522], ["Ga", 0.5018, 0.3343, 0.0521], ["Ga", 0.6674, 0.6681, 0.0514], ["Ga", 0.8332, 0.0002, 0.0507], ["Ga", 0.6672, 0.1665, 0.0508], ["Ga", 0.8332, 0.5003, 0.0524], ["Ga", 0.997, 0.8331, 0.0529], ["Ga", 0.0009, 0.3324, 0.0511], ["N", 0.0, 0.5, 0.0649], ["N", 0.1667, 0.8333, 0.0649], ["N", 0.0, 0.0, 0.0649], ["N", 0.1667, 0.3333, 0.0649], ["N", 0.3333, 0.6667, 0.0649], ["N", 0.3333, 0.1667, 0.0649], ["N", 0.5, 0.5, 0.0649], ["N", 0.6667, 0.8333, 0.0649], ["N", 0.5, 0.0, 0.0649], ["N", 0.6667, 0.3333, 0.0649], ["N", 0.8333, 0.6667, 0.0649], ["N", 0.8333, 0.1667, 0.0649], ["Ga", 0.0, 0.5, 0.1042], ["Ga", 0.1667, 0.8333, 0.1042], ["Ga", 0.0, 0.0, 0.1042], ["Ga", 0.1667, 0.3333, 0.1042], ["Ga", 0.3333, 0.6667, 0.1042], ["Ga", 0.3333, 0.1667, 0.1042], ["Ga", 0.5, 0.5, 0.1042], ["Ga", 0.6667, 0.8333, 0.1042], ["Ga", 0.5, 0.0, 0.1042], ["Ga", 0.6667, 0.3333, 0.1042], ["Ga", 0.8333, 0.6667, 0.1042], ["Ga", 0.8333, 0.1667, 0.1042], ["N", 0.1667, 0.6667, 0.117], ["N", 0.3333, 1.0, 0.117], ["N", 0.1667, 0.1667, 0.117], ["N", 0.3333, 0.5, 0.117], ["N", 0.5, 0.8333, 0.117], ["N", 0.5, 0.3333, 0.117], ["N", 0.6667, 0.6667, 0.117], ["N", 0.8333, 1.0, 0.117], ["N", 0.6667, 0.1667, 0.117], ["N", 0.8333, 0.5, 0.117], ["N", 0.0, 0.8333, 0.117], ["N", 1.0, 0.3333, 0.117], ["Ga", 0.1667, 0.6667, 0.1563], ["Ga", 0.3333, 1.0, 0.1563], ["Ga", 0.1667, 0.1667, 0.1563], ["Ga", 0.3333, 0.5, 0.1563], ["Ga", 0.5, 0.8333, 0.1563], ["Ga", 0.5, 0.3333, 0.1563], ["Ga", 0.6667, 0.6667, 0.1563], ["Ga", 0.8333, 1.0, 0.1563], ["Ga", 0.6667, 0.1667, 0.1563], ["Ga", 0.8333, 0.5, 0.1563], ["Ga", 0.0, 0.8333, 0.1563], ["Ga", 1.0, 0.3333, 0.1563], ["N", 0.0, 0.5, 0.1691], ["N", 0.1667, 0.8333, 0.1691], ["N", 0.0, 0.0, 0.1691], ["N", 0.1667, 0.3333, 0.1691], ["N", 0.3333, 0.6667, 0.1691], ["N", 0.3333, 0.1667, 0.1691], ["N", 0.5, 0.5, 0.1691], ["N", 0.6667, 0.8333, 0.1691], ["N", 0.5, 0.0, 0.1691], ["N", 0.6667, 0.3333, 0.1691], ["N", 0.8333, 0.6667, 0.1691], ["N", 0.8333, 0.1667, 0.1691], ["Ga", 0.0, 0.5, 0.2084], ["Ga", 0.1667, 0.8333, 0.2084], ["Ga", 0.0, 0.0, 0.2084], ["Ga", 0.1667, 0.3333, 0.2084], ["Ga", 0.3333, 0.6667, 0.2084], ["Ga", 0.3333, 0.1667, 0.2084], ["Ga", 0.5, 0.5, 0.2084], ["Ga", 0.6667, 0.8333, 0.2084], ["Ga", 0.5, 0.0, 0.2084], ["Ga", 0.6667, 0.3333, 0.2084], ["Ga", 0.8333, 0.6667, 0.2084], ["Ga", 0.8333, 0.1667, 0.2084], ["N", 0.1667, 0.6667, 0.2212], ["N", 0.3333, 1.0, 0.2212], ["N", 0.1667, 0.1667, 0.2212], ["N", 0.3333, 0.5, 0.2212], ["N", 0.5, 0.8333, 0.2212], ["N", 0.5, 0.3333, 0.2212], ["N", 0.6667, 0.6667, 0.2212], ["N", 0.8333, 1.0, 0.2212], ["N", 0.6667, 0.1667, 0.2212], ["N", 0.8333, 0.5, 0.2212], ["N", 0.0, 0.8333, 0.2212], ["N", 1.0, 0.3333, 0.2212], ["H", 0.3333, 1.0, 0.2417], ["H", 0.1667, 0.1667, 0.2417], ["H", 0.3333, 0.5, 0.2417], ["H", 0.5, 0.8333, 0.2417], ["H", 0.6667, 0.6667, 0.2417], ["H", 0.6667, 0.1667, 0.2417], ["H", 0.8333, 0.5, 0.2417], ["H", 0.0, 0.8333, 0.2417], ["H", 1.0, 0.3333, 0.2417], ["Ba", 0.6824, 0.1445, 0.8179], ["Si", 0.8709, 0.6548, 0.7938], ["O", 0.1851, 0.6019, 0.8495], ["N", 0.1227, 0.4086, 0.7027], ["O", 0.5163, 0.3178, 0.6453], ["O", 0.8474, 0.177, 0.9611], ["O", 0.5011, 0.4862, 0.9636], ["O", 0.1851, 0.7163, 0.6896], ["O", 0.3566, 0.1986, 0.9636], ["O", 0.9101, 0.2124, 0.672], ["O", 0.0294, 0.9762, 0.9633], ["Ba", 0.9548, 0.5743, 0.869], ["O", 0.0843, 0.4558, 0.7552], ["Si", 0.9233, 0.8646, 0.6634], ["O", 0.4403, 0.913, 0.7058], ["O", 0.3361, 0.6786, 0.9665], ["Si", 0.0751, 0.904, 0.8802], ["O", 0.0403, 0.9634, 0.6418], ["O", 0.6957, 0.6315, 0.7268], ["O", 0.5245, 0.5603, 0.8845], ["O", 0.711, 0.9891, 0.7111], ["O", 0.9146, 0.7762, 0.8827], ["Ba", 0.9308, 0.6087, 0.7241], ["O", 0.5077, 0.73, 0.6912], ["O", 0.2886, 0.6531, 0.7987], ["Si", 0.0721, 0.3326, 0.7319], ["O", 0.2557, 0.4268, 0.8254], ["Ba", 0.1817, 0.5333, 0.9282], ["Si", 0.6176, 0.5229, 0.7509], ["O", 0.4048, 0.3411, 0.9197], ["Si", 0.8059, 0.0484, 0.6819], ["Si", 0.1289, 0.5503, 0.6215], ["Si", 0.3934, 0.4052, 0.8898], ["O", 0.4461, 0.9138, 0.8118], ["O", 0.1214, 0.6712, 0.6398], ["Si", 0.7586, 0.0612, 0.8754], ["O", 0.9561, 0.8203, 0.7884], ["O", 0.1179, 0.0329, 0.9009], ["Ba", 0.4945, 0.4639, 0.8168], ["Si", 0.8563, 0.5138, 0.9516], ["N", 0.6531, 0.9878, 0.6637], ["N", 0.4705, 0.9665, 0.9599], ["O", 0.1827, 0.8442, 0.8868], ["O", 0.3866, 0.2983, 0.8662], ["O", 0.2464, 0.4056, 0.893], ["O", 0.0369, 0.4423, 0.8094], ["Ba", 0.2357, 0.9138, 0.782], ["O", 0.6462, 0.3903, 0.745], ["O", 0.902, 0.2193, 0.735], ["O", 0.3947, 0.3476, 0.7076], ["O", 0.8664, 0.5016, 0.9197], ["Si", 0.5648, 0.8945, 0.6916], ["O", 0.5423, 0.7337, 0.8216], ["Ba", 0.2862, 0.9616, 0.6308], ["O", 0.9943, 0.4847, 0.6013], ["Si", 0.0443, 0.6526, 0.6696], ["Si", 0.4602, 0.7809, 0.8005], ["O", 0.6414, 0.3406, 0.5995], ["O", 0.2773, 0.9933, 0.6869], ["Si", 0.2706, 0.8702, 0.7045], ["Si", 0.3467, 0.3208, 0.7384], ["O", 0.2097, 0.8347, 0.7347], ["O", 0.971, 0.5971, 0.7787], ["O", 0.7181, 0.3736, 0.9638], ["Ba", 0.7032, 0.7095, 0.9217], ["O", 0.4369, 0.7691, 0.921], ["Si", 0.5053, 0.3473, 0.6134], ["O", 0.7191, 0.597, 0.7778], ["O", 0.5253, 0.2348, 0.7925], ["N", 0.9591, 0.7404, 0.6754], ["N", 0.4493, 0.46, 0.7584], ["O", 0.8457, 0.6497, 0.9621], ["O", 0.7229, 0.9085, 0.8868], ["O", 0.77, 0.0697, 0.7773], ["O", 0.2733, 0.6157, 0.604], ["O", 0.3565, 0.204, 0.6017], ["Ba", 0.104, 0.1931, 0.6248], ["O", 0.1083, 0.4293, 0.6447], ["Ba", 0.2125, 0.9399, 0.9399], ["Si", 0.1997, 0.5342, 0.8221], ["O", 0.612, 0.0668, 0.8714], ["Ba", 0.4441, 0.7482, 0.8711], ["Ba", 0.3762, 0.0637, 0.8599], ["O", 0.225, 0.3437, 0.9601], ["Ba", 0.0055, 0.1379, 0.9309], ["N", 0.8165, 0.8208, 0.5861], ["Ba", 0.1046, 0.2199, 0.857], ["Ba", 0.5824, 0.7924, 0.6222], ["Ba", 0.6733, 0.1794, 0.9294], ["Ba", 0.5811, 0.557, 0.6772], ["O", 0.0019, 0.5305, 0.9647], ["O", 0.1779, 0.2763, 0.7432], ["N", 0.9371, 0.4795, 0.676], ["Si", 0.9875, 0.457, 0.78], ["O", 0.9026, 0.9743, 0.6841], ["Si", 0.7771, 0.1823, 0.757], ["O", 0.8678, 0.1907, 0.8942], ["O", 0.8315, 0.3284, 0.7746], ["Si", 0.4713, 0.8174, 0.952], ["Si", 0.023, 0.3884, 0.6761], ["Ba", 0.737, 0.2103, 0.6276], ["Ba", 0.5048, 0.202, 0.693], ["O", 0.8916, 0.1598, 0.5983], ["O", 0.1146, 0.824, 0.5971], ["Ba", 0.8702, 0.6557, 0.6181], ["O", 0.6185, 0.1536, 0.7484], ["N", 0.5149, 0.4999, 0.6044], ["Si", 0.3728, 0.344, 0.9515], ["O", 0.6174, 0.8186, 0.9621], ["O", 0.3837, 0.1883, 0.7475], ["O", 0.7667, 0.7726, 0.6502], ["O", 0.5192, 0.796, 0.7705], ["O", 0.8328, 0.0792, 0.8458], ["Ba", 0.349, 0.6404, 0.7345], ["Si", 0.5423, 0.2412, 0.7608], ["Ba", 0.7765, 0.8746, 0.7534], ["O", 0.1049, 0.9703, 0.8497], ["O", 0.5173, 0.9911, 0.6034], ["O", 0.8314, 0.6007, 0.824], ["Ba", 0.8127, 0.8346, 0.8405]]}, "definitions": "The barrier for holes is the channel's valence edge less the insulator's, and that for electrons is the insulator's conduction edge less the channel's. By our own rule, the glass's valence edge passes over one filled level for every 20 anions, which in oxides usually puts it 0.2 to 0.7 eV under the highest, and with nitrogen can put it further. Its conduction edge passes over up to as many empty levels that are spread over fewer than ten atoms.", "run_times": ["r²SCAN and HSE06 on the channel's crystal (4 atoms): 11 s on 16 vCPUs (Intel Xeon).", "melt, quench and vibrations of the glass with PET-MAD, 6 runs (102 atoms): 1,307 to 1,697 s each on 4 vCPUs (AMD EPYC).", "r²SCAN relaxation of the glass in the DFT code, 6 runs (102 atoms): 195 to 742 s each on 16 vCPUs (Intel Xeon).", "levels of the glass in the DFT code, once with HSE06 and twice with dielectric-dependent PBE0, 6 runs (102 atoms): 338 to 494 s each on 16 vCPUs (Intel Xeon).", "melt and quench of the insulator on the channel with PET-MAD, 10 runs (288 atoms): 1,045 to 1,647 s each on 16 vCPUs (AMD EPYC).", "r²SCAN relaxation of the stack in the DFT code, 10 runs (378 atoms): 562 to 1,182 s each on 16 vCPUs (AMD EPYC, Intel Xeon)."]}